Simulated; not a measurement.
{"formula": "Lu2ThS3", "space_group": "P-3m1", "property": "band gap", "method": {"name": "HSE06, without phonons or spin–orbit coupling, but for the values that name the coupling", "program": "dft", "known_error": "In our tests HSE06 closed several narrow gaps, of up to 0.3 eV, and an optical one of 0.75 eV. A zero can also be false where the real crystal has a lower symmetry."}, "notes": ["The calculation keeps the crystal's symmetry, so it could miss a gap that needs orbitals or charges to order, or atoms to pair."], "values": {"band_gap_eV": 0.0, "band_gap_with_spin_orbit_eV": 0.0}, "structure": {"cell": {"a": 3.81, "c": 9.893}, "sites": [["Lu", "2d", "1/3", "2/3", 0.3364], ["Th", "1a", 0, 0, 0], ["S", "1b", 0, 0, 0.5], ["S", "2d", "1/3", "2/3", 0.8097]], "relaxed_in": "r²SCAN", "starting_structure": "a guess, made by putting other elements into another crystal's structure, and relaxing or resizing it with learned potentials"}, "ground_state": {"method": "r²SCAN", "program": "dft", "energy_above_hull_meV_per_atom": 0, "band_gap_eV": 0.0, "band_gap_with_spin_orbit_eV": 0.0, "magnetic_order": "none"}, "notes_on_the_results": {"notes": ["When HSE06 is made self-consistent with spin–orbit coupling, there is still no gap."]}, "run_times": {"this_property": ["HSE06 single point with band energies (6 atoms, 144 k-points, bands at 7 k-points): 78 s on 16 vCPUs (Intel Xeon).", "r²SCAN+SOC single point with band energies (6 atoms, 243 k-points, with a search for the band edges over many further k-points): 13 s on 16 vCPUs (Intel Xeon).", "HSE06+SOC single point with band energies (6 atoms, 144 k-points, bands at 4 k-points): 2.9 min on 16 vCPUs (Intel Xeon).", "Together these used 71 vCPU-minutes."]}}